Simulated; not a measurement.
{"formula": "LaZnAsO", "space_group": "P4/nmm", "property": "quasiparticle band gap", "method": {"name": "G₀W₀ from r²SCAN, without phonons or spin–orbit coupling, but for the values that name the coupling", "program": "dft", "known_error": "In our tests on 25 oxides such as SnO₂, CaO and LaAlO₃, G₀W₀ from r²SCAN missed 12 measured band gaps by 0.4 eV on average, either way, and lay 0.3 above 13 edges of absorption."}, "notes": ["For the gap with spin–orbit coupling, each band edge is moved as the coupling moves it in r²SCAN.", "The DFT code gives the quasiparticle levels, and our own scripts extrapolate them in plane waves and k-points and interpolate them onto a denser mesh of k-points."], "values": {"band_gap_eV": 1.61, "gap_type": "direct", "valence_top_at": "Γ", "conduction_bottom_at": "Γ", "least_direct_gap_eV": 1.61, "numerical_error_eV": 0.06, "quasiparticle_weight_at_valence_top": 0.78, "quasiparticle_weight_at_conduction_bottom": 0.8, "gap_between_the_same_states_in_r²SCAN_eV": 0.88, "gap_between_the_same_states_with_bare_exchange_eV": 6.7, "band_gap_with_spin_orbit_eV": 1.51, "least_direct_gap_with_spin_orbit_eV": 1.51}, "measured": ["Measured: band gap 1.5 eV (tetragonal ZrCuSiAs-type, quoted from earlier work).", "Measured: optical gap 1.5 eV (direct allowed; weak absorption tail below 3 eV, assigned with bulk data and calculations, optical absorption)."], "structure": {"origin_choice": 2, "cell": {"a": 4.09, "c": 9.109}, "sites": [["La", "2c", 0.25, 0.25, 0.3662], ["Zn", "2a", 0.75, 0.25, 0], ["As", "2c", 0.25, 0.25, 0.8314], ["O", "2b", 0.75, 0.25, 0.5]], "relaxed_in": "r²SCAN", "starting_structure": "a calculated one from the Materials Project"}, "ground_state": {"method": "r²SCAN", "program": "dft", "energy_above_hull_meV_per_atom": 0, "band_gap_eV": 0.88, "magnetic_order": "none"}, "notes_on_the_results": {"notes": ["On 75 k-points, with the screening and the empty bands cut off at 100 eV, G₀W₀'s gap is an unconverged 1.51 eV. Extrapolating the mesh, from 50 and 75 points, changes that by +0.01 eV. Extrapolating the basis, by runs with harder PAW files and cutoffs of up to 260 eV on a coarser mesh, and by a remainder that is fitted to higher cutoffs in small cells, changes it by +0.09 eV. The numerical error is about ±0.06 eV, mostly from the basis."]}, "run_times": {"this_property": ["G₀W₀@r²SCAN quasiparticle energies with their ground state, 6 runs (8 atoms): from 6 s (4 k-points, 390 bands, 100 eV screening cutoff) to 44 s (4 k-points, 1,502 bands, 260 eV screening cutoff) on 4 vCPUs (AMD EPYC), summing to 2.3 min.", "r²SCAN single point with band energies (8 atoms, 144 k-points, bands at 16 k-points): 12 s on 4 vCPUs (Intel Xeon Platinum 8488C).", "r²SCAN+SOC single point with band energies (8 atoms, 100 k-points, with a search for the band edges over many further k-points): 42 s on 4 vCPUs (Intel Xeon Platinum 8375C).", "Together these used 13 vCPU-minutes."]}}